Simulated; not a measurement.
{"series": "Interstitial Li at the dislocations of CdTe", "what_changes": "the dislocation", "about": "These values are gathered from the members' own records, and the series may have further members that aren't given here. A pair of members is compared in the methods that have both. The methods disagree on it if two put it in opposite orders, each by more than any stated margin, and it's otherwise too close to tell if one is within that margin. Signs are counted likewise. A percentage is null where the mean size is within the margin. Agreement between methods doesn't show that they're right.", "quantities": [{"quantity": "the binding energy at the best place found, with the Fermi level at mid-gap unless a note says otherwise, in eV (positive for attraction)", "methods_and_checks": ["Plane-wave PAW DFT, on periodic arrays of dislocations 1 to 4 nm apart. r²SCAN relaxed the structures, and the other methods are single points. This kind of calculation missed its small check against measurements. In Si, r²SCAN binds neutral O 44% and neutral B 90% more strongly than measured, and neutral Au 53% more weakly, though measurements average over sites. A weaker check of sites, mostly against images of nitride alloys, passed with 9 of 10: in eight cases in GaN, AlN and diamond (four from one experiment) r²SCAN puts the solute on the observed side of the core, as its size alone would, and in GaN it picks the dislocation that gathers more Al, but not the one that gathers more Mg. Binding energies in other hosts, and the charge levels, are unchecked."], "members": [{"member": "30° Shockley partial (Cd core)", "note": "Its charge is +1 at the core and +1 in the perfect crystal. Its record lists doubts.", "r²SCAN": -0.16, "HSE06": -0.17, "dielectric-dependent r²SCAN hybrid": -0.17}, {"member": "30° Shockley partial (Te core)", "note": "Its charge is +1 at the core and +1 in the perfect crystal. Its Fermi level is 57% of the way up the gap. Its record lists doubts."}, {"member": "Frank partial of interstitial type (Cd core)", "note": "Its charge is +1 at the core and +1 in the perfect crystal. Its Fermi level is 65% of the way up the gap. Its record lists doubts.", "r²SCAN": 0.29, "HSE06": 0.23, "dielectric-dependent r²SCAN hybrid": 0.23}, {"member": "Frank partial of interstitial type (Te core)", "note": "Its charge is +1 at the core and +1 in the perfect crystal. Its record lists doubts.", "r²SCAN": 0.55, "HSE06": 0.6, "dielectric-dependent r²SCAN hybrid": 0.61}, {"member": "perfect screw dislocation (shuffle set)", "note": "Its charge is +1 at the core and +1 in the perfect crystal.", "r²SCAN": 0.04, "HSE06": 0.04, "dielectric-dependent r²SCAN hybrid": 0.04}]}]}